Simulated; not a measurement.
{"material": "amorphous Zn₇₆Ga₂₄ oxide", "family": "amorphous oxide semiconductors", "design": {"base": "Zn", "second": "Ga", "second_percent": 24, "third": null, "third_percent": 0, "fourth": null, "fourth_percent": 0}, "nominal_atomic_percent": {"Ga": 11.32, "O": 52.83, "Zn": 35.85}, "method": "One cell of this glass, which learned potentials quenched from the melt and DFT then relaxed. One cell's values scatter about the glass's. Springs kept the hot anions from pairing. So fast a quench leaves more disorder than a real glass has, and the composition may really crystallise or unmix. VASP then calculated the cells in r²SCAN+rVV10 at one k-point, without spin. A learned potential proposes how the ions follow a strain or a field, and directions in which it slides are pinned. That can leave one cell's modulus a fifth too high. The moduli are Voigt's averages, an upper bound. Neighbours are counted within 1.32 times the cation's usual distance to its three nearest anions, and their means are over the cations. The mean bond length averages each kind of bond's median. The formation energy is from the elements' crystals and molecules, with no correction. The electrons' responses are plain r²SCAN's. The spectrum is of independent electrons on a finer mesh, with the empty bands raised by HSE06's shift. Tauc's line is fitted where α is 30,000 to 200,000 per cm, and no gap is given where it ends well below the cells' lowest transitions. The index is at 633 nm, from ε∞ in a finite field, with that spectrum's dispersion.", "check_against_measurements": {"summary": "Against measurements on dense films and bulk glasses of oxides and oxynitrides, this method's mean error, and its root-mean-square error in a change, were: density 1% low and 5% (45 cases); Young's modulus 18% low and 21% (29 cases); index 1% high and 3% (34 cases); dielectric constant κ 3% low and 37% (76 cases); Tauc gap 13% low and 23% (31 cases, and 1 with no value). Over amorphous materials of all sorts, they were 1% high and 2% for 50 bond lengths, and 1% high and 13% for 53 coordination numbers. No formation energy or thermal conductivity was compared.", "properties": {"density": {"bar": "met", "least_change_taken_as_resolved": "12%"}, "Young's modulus": {"bar": "missed, with an error in a change of 21% (23% among films), against a bar of 11% and 64% for predicting no change", "least_change_taken_as_resolved": "26%"}, "refractive index": {"bar": "missed, with an error in a change of 4.1% among films, against a bar of 3.5% and 19% for predicting no change", "least_change_taken_as_resolved": "7%"}, "dielectric constant κ": {"bar": "missed, with an error in a change of 37% (45% among films), against a bar of 15% and 90% for predicting no change", "least_change_taken_as_resolved": "57%"}, "mean bond length": {"bar": "missed, with an error in a change of 2.7% among films, against a bar of 2% and 22% for predicting no change", "least_change_taken_as_resolved": "4%"}, "mean coordination number": {"bar": "missed, with an error in a change of 13% (15% among films), against a bar of 10% and 69% for predicting no change", "least_change_taken_as_resolved": "17%"}}}, "atoms_in_the_cell": {"Ga": 12, "O": 55, "Zn": 37}, "density_g_per_cm3": 5.217, "youngs_modulus_gpa": 83.83, "mean_coordination": 4.082, "mean_bond_length_angstrom": 1.947, "formation_energy_ev_per_atom": -1.658, "bulk_modulus_gpa": 82.363, "shear_modulus_gpa": 31.506, "failures": [], "structure_from_the_learned_potential": {"cubic_cell_side_angstrom": 11.014, "positions_angstrom": {"Ga": [[8.163, 4.154, 4.12], [4.624, 4.343, 4.797], [3.78, 10.497, 4.246], [10.186, 10.769, 10.779], [7.734, 1.695, 10.962], [10.277, 2.565, 9.428], [6.408, 1.054, 4.731], [6.096, 4.07, 10.322], [1.479, 8.844, 5.867], [9.48, 7.393, 0.546], [9.235, 10.243, 4.385], [6.203, 3.136, 2.257]], "O": [[3.645, 5.872, 4.968], [4.747, 4.04, 2.95], [1.719, 10.103, 9.405], [8.785, 8.498, 4.873], [6.161, 10.093, 8.946], [9.26, 2.742, 10.953], [3.329, 3.037, 5.251], [2.768, 2.678, 1.693], [4.362, 8.749, 4.054], [9.254, 4.09, 2.632], [5.99, 9.48, 0.93], [0.863, 5.195, 6.438], [0.087, 8.658, 7.112], [7.162, 7.645, 9.953], [9.447, 3.568, 5.303], [2.697, 10.795, 2.705], [6.861, 4.344, 0.949], [4.211, 8.254, 9.804], [7.527, 5.841, 4.354], [8.78, 6.248, 7.226], [1.221, 4.642, 3.363], [2.206, 8.442, 1.318], [4.922, 0.153, 5.755], [1.112, 2.821, 9.795], [5.633, 7.13, 6.989], [9.355, 5.839, 10.56], [7.985, 7.596, 1.62], [1.667, 1.775, 7.066], [0.776, 1.869, 3.906], [9.563, 3.178, 7.903], [6.629, 2.358, 9.635], [8.401, 11.008, 0.147], [9.914, 0.33, 5.714], [6.475, 4.983, 8.805], [3.077, 4.815, 8.073], [4.661, 1.834, 7.963], [5.086, 0.669, 3.334], [6.457, 1.599, 1.287], [2.819, 7.971, 6.841], [4.315, 3.704, 10.609], [0.6, 0.367, 0.78], [7.621, 10.957, 3.827], [10.654, 6.987, 1.899], [3.716, 0.494, 10.974], [10.386, 0.703, 9.196], [5.833, 4.384, 6.223], [6.885, 2.811, 3.956], [1.576, 7.239, 9.346], [1.192, 7.766, 4.43], [10.015, 8.903, 10.513], [7.136, 1.489, 6.472], [10.51, 9.971, 3.081], [4.509, 6.67, 1.231], [2.197, 10.503, 5.47], [2.178, 5.313, 0.435]], "Zn": [[7.075, 6.067, 6.195], [2.5, 4.271, 9.841], [0.826, 0.284, 2.805], [1.699, 5.936, 4.72], [0.841, 5.578, 1.728], [0.655, 8.442, 2.691], [1.807, 6.349, 7.693], [5.908, 0.254, 7.518], [4.842, 5.419, 7.696], [3.812, 4.723, 1.38], [0.73, 0.846, 5.58], [8.317, 7.341, 3.434], [3.532, 1.385, 6.442], [2.85, 7.146, 10.918], [8.88, 4.487, 0.825], [6.307, 2.97, 7.563], [2.854, 8.765, 8.584], [5.809, 8.13, 8.612], [6.226, 7.419, 0.796], [3.916, 1.102, 1.846], [9.074, 1.893, 6.462], [2.188, 10.153, 0.405], [6.586, 10.746, 2.205], [4.525, 1.841, 9.86], [4.816, 9.986, 10.497], [0.256, 8.624, 9.061], [2.378, 2.99, 3.537], [10.696, 3.426, 3.719], [7.475, 9.5, 10.432], [4.327, 7.587, 5.575], [2.093, 3.674, 6.753], [9.583, 7.809, 6.414], [1.496, 2.075, 0.488], [3.816, 8.042, 2.414], [10.015, 4.722, 6.819], [8.108, 6.134, 9.106], [1.262, 0.761, 8.618]]}}, "structure_relaxed_by_dft": {"cubic_cell_side_angstrom": 10.959, "positions_angstrom": {"Ga": [[8.153, 4.113, 4.098], [4.644, 4.312, 4.793], [3.771, 10.445, 4.196], [10.106, 10.726, 10.764], [7.651, 1.674, 10.917], [10.19, 2.549, 9.385], [6.366, 1.048, 4.733], [6.037, 4.078, 10.278], [1.492, 8.832, 5.834], [9.398, 7.367, 0.523], [9.174, 10.171, 4.347], [6.156, 3.139, 2.252]], "O": [[3.651, 5.836, 5.015], [4.705, 4.043, 2.943], [1.727, 10.064, 9.375], [8.774, 8.415, 4.816], [6.136, 10.043, 8.944], [9.202, 2.697, 10.938], [3.36, 2.989, 5.248], [2.768, 2.674, 1.681], [4.338, 8.698, 3.989], [9.264, 4.06, 2.607], [5.859, 9.397, 0.969], [0.868, 5.158, 6.4], [0.106, 8.679, 7.084], [7.152, 7.587, 9.915], [9.441, 3.516, 5.279], [2.69, 10.706, 2.616], [6.837, 4.348, 0.955], [4.2, 8.176, 9.748], [7.571, 5.822, 4.284], [8.777, 6.234, 7.185], [1.258, 4.627, 3.348], [2.129, 8.357, 1.295], [4.927, 0.086, 5.747], [1.087, 2.805, 9.725], [5.659, 7.135, 6.923], [9.38, 5.796, 10.493], [7.908, 7.602, 1.584], [1.646, 1.769, 7.045], [0.82, 1.854, 3.902], [9.436, 3.187, 7.888], [6.58, 2.367, 9.576], [8.318, 10.935, 0.219], [9.852, 0.301, 5.694], [6.444, 4.995, 8.769], [3.092, 4.813, 8.026], [4.63, 1.832, 7.9], [5.026, 0.712, 3.343], [6.343, 1.589, 1.272], [2.842, 7.96, 6.793], [4.254, 3.709, 10.55], [0.581, 0.407, 0.785], [7.571, 10.909, 3.8], [10.442, 6.938, 2.028], [3.671, 0.503, 10.888], [10.295, 0.681, 9.152], [5.875, 4.379, 6.192], [6.85, 2.798, 3.941], [1.56, 7.195, 9.277], [1.155, 7.734, 4.419], [9.993, 8.862, 10.488], [7.107, 1.486, 6.463], [10.436, 9.931, 3.014], [4.438, 6.586, 1.198], [2.211, 10.493, 5.413], [2.057, 5.27, 0.441]], "Zn": [[7.096, 6.087, 6.11], [2.436, 4.298, 9.767], [0.829, 0.288, 2.8], [1.725, 5.92, 4.698], [0.728, 5.548, 1.743], [0.64, 8.404, 2.67], [1.825, 6.331, 7.615], [5.903, 0.252, 7.511], [4.846, 5.43, 7.625], [3.695, 4.656, 1.382], [0.705, 0.858, 5.578], [8.548, 7.206, 3.327], [3.502, 1.311, 6.408], [2.813, 7.074, 10.841], [8.85, 4.465, 0.814], [6.31, 2.979, 7.55], [2.852, 8.734, 8.539], [5.809, 8.085, 8.566], [6.166, 7.313, 0.809], [3.932, 1.106, 1.793], [9.033, 1.873, 6.446], [2.158, 10.114, 0.452], [6.524, 10.652, 2.211], [4.444, 1.859, 9.779], [4.75, 9.929, 10.438], [0.264, 8.607, 9.021], [2.422, 2.971, 3.537], [10.693, 3.404, 3.714], [7.408, 9.423, 10.455], [4.356, 7.578, 5.523], [2.122, 3.65, 6.721], [9.587, 7.781, 6.367], [1.463, 2.11, 0.497], [3.79, 8.017, 2.339], [9.979, 4.694, 6.787], [8.109, 6.09, 9.044], [1.254, 0.781, 8.617]]}}, "run_times": ["melt and quench on the learned potential PET-MAD-S 1.6, 6 runs (95 to 104 atoms): 2,023 to 4,549 s each on 16 vCPUs (AMD EPYC, Intel Xeon).", "r²SCAN+rVV10 relaxation in VASP, 6 runs (95 to 104 atoms): 701 to 1,402 s each on 16 vCPUs (AMD EPYC, Intel Xeon).", "r²SCAN response to a field in VASP, 4 runs (95 to 104 atoms): 1,608 to 4,434 s each on 16 vCPUs (AMD EPYC, Intel Xeon).", "r²SCAN+rVV10 force constants in VASP, 4 runs (95 to 104 atoms): 1,008 to 1,703 s each on 16 vCPUs (AMD EPYC).", "r²SCAN+rVV10 elastic constants in VASP, 6 runs (95 to 104 atoms): 1,855 to 2,822 s each on 16 vCPUs (AMD EPYC, Intel Xeon).", "HSE06 levels in VASP, 4 runs (95 to 104 atoms): 259 to 364 s each on 16 vCPUs (AMD EPYC, Intel Xeon).", "r²SCAN optical spectrum in VASP, 4 runs (95 to 104 atoms): 1,321 to 2,508 s each on 16 vCPUs (AMD EPYC, Intel Xeon).", "r²SCAN response to a field in VASP (again, by damped steps, as the Born charges had missed their sum rule) (104 atoms): 3,393 s on 16 vCPUs (AMD EPYC)."]}